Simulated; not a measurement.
{"formula": "Sr3LaAl3TaO12", "space_group": "Amm2", "property": "orbital make-up of the electronic states", "method": {"name": "r²SCAN, with Löwdin's projections of the states", "program": "our DFT code", "known_error": "In our tests on 61 crystals, our DFT code and VASP agreed within 0.05 eV on a centre and 1 point on a share nine times in ten, but another choice of orbitals often changes a share by 10 to 60% of itself, and typically moves a centre by 0.1 eV, or by 0.3 for an early metal's d and 0.7 for a metal's p."}, "notes": ["Our DFT code projects the states on free atoms' orbitals, made orthogonal by Löwdin's method, and our own script averages over energy, so counts and shares are approximate.", "A shell's centre is the mean energy of the middle 80% of its filled states, over all its element's atoms, and its marks are the means around their 10% and 90% points. Its count includes its share of the bonds, so a formally empty shell has one too.", "What a shell has below the lowest energy that is counted, as in the 2s bands of N, O and F, is left out, so its count can be short.", "Energies are from the Fermi level, and states are counted down to −12 eV. A shell may have gaps between its marks, so its centre is a mean and needn't be a level. Weight in a distant band can pull a mark far out, and the centre too.", "Densities of states are of both spins, and are converged to about 5%, except beside narrow peaks and in dips. Those at the Fermi level are averaged over about 0.1 eV, so beside a steep edge they take in its tail.", "The rest of the states lies in shells that aren't named, such as most elements' outer s, or in no orbital, as between the atoms. Most metals' empty p shells aren't projected on, so their neighbours' counts and shares take in part of that weight.", "The empty d shell of Sr is projected on for the shares, and not for the counts.", "The d shells of Sr and La are wide enough to take in part of the neighbours' states, so their weight in the filled states and at the Fermi level can be too high.", "The f shell of La is empty in the free atom, so its count is mixed in from other states, and its weight in the filled states and at the Fermi level depends much on the projection.", "These states are calculated without spin–orbit coupling, which would split Ta 5d.", "The remaining notes are on the crystal's structure and ground state.", "Without a U, r²SCAN can turn an insulating oxide or halide with moments into a metal.", "r²SCAN can give a metal moments that are too large, or that the real one lacks, and can choose the wrong order."], "caution": "The crystal's structure or ground state is in some doubt; see the notes after the results.", "values": {"filled_shells": {"La 5d": {"electrons_per_atom": 1.1, "centre_eV": -2.6, "lower_mark_eV": -4.8, "upper_mark_eV": -0.8}, "La 4f": {"electrons_per_atom": 0.2, "centre_eV": -1.62, "lower_mark_eV": -4.1, "upper_mark_eV": -0.3}, "Al 3p": {"electrons_per_atom": 0.7, "centre_eV": -3.73, "lower_mark_eV": -5.3, "upper_mark_eV": -1.8}, "Ta 5d": {"electrons_per_atom": 2.4, "centre_eV": -4.52, "lower_mark_eV": -6.0, "upper_mark_eV": -2.4}, "O 2p": {"electrons_per_atom": 5.1, "centre_eV": -2.3, "lower_mark_eV": -4.9, "upper_mark_eV": -0.5}}, "states_at_the_fermi_level_per_eV_per_atom": 0.26, "mean_states_per_eV_per_atom_in_ranges_from_the_fermi_level": {"−1.5 to 0 eV": 0.74, "−0.3 to 0 eV": 0.55, "0 to 0.3 eV": 0.15, "0 to 1.5 eV": 0.034}, "shares_at_the_fermi_level_percent": {"O 2p": 94, "Sr 4d": 2, "La 5d": 1, "La 4f": 1, "the rest": 2}, "states_at_the_fermi_level_per_eV_per_atom_of_its_element": {"Sr 4d": 0.035, "La 5d": 0.048, "La 4f": 0.032, "Al 3p": 0.006, "Ta 5d": 0.006, "O 2p": 0.41}}, "structure": {"cell": {"a": 3.886, "b": 10.851, "c": 10.89}, "sites": [["Sr", "2a", 0, 0, 0], ["Sr", "4d", 0, 0.2394, 0.2357], ["La", "2a", 0, 0, 0.4726], ["Al", "2b", 0.5, 0, 0.234], ["Al", "4e", 0.5, 0.2496, 0.9874], ["Ta", "2b", 0.5, 0, 0.7397], ["O", "2a", 0, 0, 0.2405], ["O", "2a", 0, 0, 0.7337], ["O", "4d", 0, 0.2445, 0.4859], ["O", "4e", 0.5, 0.1212, 0.3645], ["O", "4e", 0.5, 0.1243, 0.6076], ["O", "4e", 0.5, 0.1258, 0.1119], ["O", "4e", 0.5, 0.1282, 0.8633]], "relaxed_in": "r²SCAN", "starting_structure": "a calculated one from the Materials Project"}, "ground_state": {"method": "r²SCAN", "program": "our DFT code", "energy_above_hull_meV_per_atom": 55, "magnetic_order": "ferromagnetic", "kind_of_order_is_decided_in_this_method": false}, "notes_on_the_results": {"notes": ["Within 1.5 eV of the Fermi level the density of states, per eV and atom and averaged over about 0.1 eV, is highest (0.90) at −0.85 eV. Within 1.5 eV of the Fermi level it is lowest (0.000) at the upper end of that range.", "The remaining notes are on the crystal's structure and ground state.", "Another structure of this formula, one from the Materials Project in space group Cmmm, lies 14 meV per atom below the crystal.", "The magnetic order is undecided, since the lowest states are too close to rank with confidence.", "The ground state's Fermi level lies about 0.4 eV below a gap of about 3.2 eV, with 1 hole between them for every 20 atoms. A functional without exact exchange, or a high symmetry, can spread out a carrier that the real crystal traps."]}, "run_times": {"this_property": ["Our DFT code, r²SCAN single point with density of states, 2 runs (20 atoms, 225 k-points, 1,377-point k-mesh for the density of states, spin-polarised): 2.4 to 3.0 min each on 16 vCPUs (AMD EPYC).", "Of these, the runs added for the analysis of the shells (methods run: r²SCAN) used 39 vCPU-minutes.", "Of these, the runs added for the analysis of the Fermi level (methods run: r²SCAN) used 47 vCPU-minutes.", "A calculation may also rest on runs that weren't added for it."]}}